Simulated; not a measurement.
{"formula": "PbS", "space_group": "P6_3/mmc", "property": "relaxed structure and formation energy", "method": {"name": "r²SCAN+rVV10", "program": "dft"}, "notes": ["A learned potential took the relaxation's first steps, and DFT finished it. No distortion of lower symmetry was looked for, except any that an order of spins or orbitals brings, so the crystal may be unstable against one.", "The hull is built from a list of measured and predicted phases of these elements, in the same method. Most of those were relaxed by a learned potential and then loosely by DFT, which in a few left the potential's cell as it was.", "Without spin–orbit coupling, which lowers free atoms of Tl, Pb, Bi and Po, the cohesive energy is too high.", "The formation energy is relative to fcc Pb and orthorhombic S₈.", "Without spin–orbit coupling, the gap in r²SCAN+rVV10 of a compound of Pb, Bi or Po can be far wider than the real one, as it is in PbTe and Bi₂Te₃.", "With spin–orbit coupling a gap in r²SCAN+rVV10 is usually too narrow, so it needn't be nearer the real one than the gap without."], "caution": "Some of these results are doubtful; see the notes after them.", "structure": {"cell": {"a": 4.092, "c": 7.317}, "sites": [["Pb", "2a", 0, 0, 0], ["S", "2c", "1/3", "2/3", 0.25]], "relaxed_in": "r²SCAN+rVV10", "before_relaxation": {"source": "a calculated one from the Open Quantum Materials Database", "space_group": "P6_3/mmc", "cell": {"a": 4.14, "c": 7.367}, "sites": [["Pb", "2a", 0, 0, 0], ["S", "2c", "1/3", "2/3", 0.25]]}}, "values": {"formation_energy_eV_per_atom": -0.603, "energy_above_hull_meV_per_atom": 68, "cohesive_energy_eV_per_atom": 3.69, "band_gap_eV": 0.1, "gap_is_direct": false, "least_direct_gap_eV": 0.16, "density_g_per_cm3": 7.49, "volume_Å3_per_atom": 26.53, "magnetic_order": "none", "formation_energy_with_spin_orbit_eV_per_atom": -0.486, "band_gap_with_spin_orbit_eV": 0.0, "states_at_fermi_level_with_spin_orbit_per_eV_per_atom": 0.013, "dimensions_of_bonding": 3, "is_polar": false, "nearest_neighbours_Å": {"Pb–S": 2.99}, "neighbours": {"Pb": "6 S at 2.99 Å [PbS₆ octahedron, angles 86 to 94°]", "S": "6 Pb at 2.99 Å"}, "shortest_distances_of_other_pairs_Å": {"Pb–Pb": 3.66}, "lowest_mixture_of_other_formulas": [{"formula": "PbS2", "space_group": "I4/mcm", "share_of_atoms": 0.75, "formation_energy_eV_per_atom": -0.421, "structure_is_from": "the Materials Project"}, {"formula": "Pb", "share_of_atoms": 0.25}], "energy_above_that_mixture_meV_per_atom": -287}, "measured": ["Measured on PbS (phase not stated): band gap 0.41 eV (direct, bulk).", "Measured on PbS (phase not stated): band gap 0.41 eV (bulk value).", "Measured on PbS (galena, Fm-3m): band gap 0.4 eV.", "Measured on PbS (Fm-3m): cohesive energy 570 kJ/mol (heats of formation).", "Measured on PbS (Fm-3m): cohesive energy 137 kcal/mol.", "Measured on PbS (galena, Fm-3m): density 7.6 g/cm³.", "Measured on PbS (rock salt, Fm-3m): density 7.6 g/cm³ (300 K).", "Measured on PbS (Fm-3m): density 7.5 g/cm³ (300 K).", "Measured on PbS (Fm-3m): formation enthalpy -100.4 kJ/mol, or -0.5203 eV/atom (298 K).", "Measured on PbS (Fm-3m): formation enthalpy -100 kJ/mol (298 K).", "Measured on PbS (rocksalt, Fm-3m): smallest direct gap 0.41 eV (300 K, direct).", "Measured on PbS (rocksalt, Fm-3m): smallest direct gap 0.41 eV (300 K).", "Measured on PbS (Fm-3m): volume 25.91 Å³/atom (150 K, diffraction).", "Measured on PbS (Fm-3m): volume 26.06 Å³/atom (250 K, diffraction)."], "notes_on_the_results": {"notes": ["The values with spin–orbit coupling rest on a further run, with no atom moved. All the others leave it out. In our tests on four compounds of Pb, formation energies lay 0.12 eV per atom below measured enthalpies on average without the coupling, and 0.03 below with it. The states at the Fermi level that it has with the coupling are averaged over about 0.1 eV, and the mesh of k-points doesn't resolve so few. The states vary steeply with energy near the Fermi level, so their average can be far from the density at that level itself.", "With a gap as narrow as this crystal's, r²SCAN+rVV10 can put the wrong valley lowest, as it does in Ge.", "Through its 6 S, Pb shares faces with 2 Pb, edges with 6 Pb, and corners with 12 Pb (Pb–S–Pb 133°).", "The crystal lies 68 meV per atom above another structure of this formula, a measured one (COD 9013402) in space group Fm-3m. That structure has a formation energy of −0.671 eV per atom and 26.2 Å³ per atom, and is listed with 2 atoms in its primitive cell. On its own mesh of k-points, that structure's gap is 0.9 eV in r²SCAN+rVV10 (a full calculation, which looks between those k-points, may find it up to 1 eV narrower, or closed).", "No moments survive from a start with parallel spins.", "The band gap is indirect, from Γ to M. The least direct gap lies at Γ.", "With spin–orbit coupling it has no gap, as the valence and conduction bands overlap by at least 0.07 eV."], "on_the_method": {"known_error": "On compounds with a large volume per atom in our tests, it missed measured formation enthalpies by 0.06 eV per atom and volumes by 1.7% on average. Its competing phases and elements may have used any of our builds. Put on one zero, their energies agreed within 0.13 meV per atom in nine of ten, but about one magnetic run in fifty ended in another state."}}, "run_times": {"relaxation_and_ground_state": ["The learned potential PET-MAD, first guess at the structure, which DFT may not use (4 atoms): 9 s on 4 vCPUs (Intel Xeon).", "r²SCAN+rVV10 single point, 4 runs (4 atoms, 144 k-points): from 5 s to 7 s (spin-polarised, light settings) on 4 vCPUs (AMD EPYC), summing to 25 s.", "r²SCAN+rVV10 relaxation, 2 runs (4 atoms): 8 s (405 k-points, 3 steps) and 10 s (196 k-points, 6 steps) on 4 vCPUs (AMD EPYC).", "r²SCAN+rVV10 single point with band energies, 2 runs (4 atoms, 320 k-points): 6 s (bands at 18 k-points) and 8 s (bands at 126 k-points) on 4 vCPUs (AMD EPYC).", "r²SCAN+rVV10+SOC single point with band energies (4 atoms, 144 k-points, bands at 9 k-points): 7 s on 4 vCPUs (AMD EPYC).", "r²SCAN+rVV10+SOC single point with density of states (4 atoms, 1,568 k-points): 11 s on 16 vCPUs (AMD EPYC).", "Together these used 7.8 vCPU-minutes."]}}